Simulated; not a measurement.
{"formula": "Bi2Ti4O11", "space_group": "C2/c", "property": "point defect", "of": {"defect": "Bi vacancy"}, "method": {"name": "HSE06 supercell at one k-point, with the atoms held where r²SCAN left them after a search in PBEsol, and corrected for its size", "program": "VASP 6.6.1, with our DFT code for the band gap and the permittivities, and pydefect 0.10.1 for the correction"}, "notes": ["Charges from +1 to −3 were calculated, in a supercell of 102 atoms whose images lie 9.3 Å apart. There, at one mean-value k-point, away from Γ, VASP relaxed 37 defect structures with PBEsol, and then, with r²SCAN, the best at each charge that the defect held. A relaxation stops, often at its first step in the second functional, once it is predicted to gain under 4 meV more in the first or 8 meV in the second, and that gain is counted. One that runs out of steps may have up to 50 meV left. The size correction (after Kumagai and Oba) uses a static permittivity of 28 to 72 by axis.", "At a charge of −1 or above, the vacancy's holes can bond the anions around it in many ways. So further starting structures brought those anions together, or moved one towards the empty site. The most promising new structures, if any, were also relaxed in r²SCAN, and count where it finds them clearly lower. A still lower one isn't ruled out.", "Each charge's spin was chosen at a k-point that splits degenerate levels, and in PBEsol unless another came close there, so a higher one may be the true one. Only the nearest neighbours are listed, so longer bonds may be left out.", "In such a compound of Bi and Ti, HSE06's gap may be too wide as well as too narrow, and the levels' depths err with it."], "caution": "Some of these results are doubtful; see the notes after them.", "structure": {"cell": {"a": 14.673, "b": 3.805, "c": 15, "beta": 93.01}, "sites": [["Bi", "8f", 0.1788, 0.1717, 0.3197], ["Ti", "8f", 0.0522, 0.2508, 0.6403], ["Ti", "8f", 0.1464, 0.26, 0.0171], ["O", "4e", 0, 0.7718, 0.25], ["O", "8f", 0.054, 0.2496, 0.9254], ["O", "8f", 0.0786, 0.2519, 0.1285], ["O", "8f", 0.1376, 0.2469, 0.5345], ["O", "8f", 0.1839, 0.259, 0.7228], ["O", "8f", 0.2308, 0.2335, 0.9171]], "relaxed_in": "r²SCAN", "starting_structure": "a measured one from the Crystallography Open Database"}, "values": {"host_band_gap_eV": 3.6, "stable_charges": [1, -3], "transition_levels": [{"charges": "+1/-3", "above_valence_band_eV": 1.4, "below_conduction_band_eV": 2.19}]}, "ground_state": {"method": "r²SCAN", "program": "our DFT code", "energy_above_hull_meV_per_atom": 0, "magnetic_order": "none"}, "notes_on_the_results": {"notes": ["VASP then ran HSE06 on five of the defect's structures and on the perfect cell, with the atoms held. Those are the states that were stable in r²SCAN or might become so, and the hybrid hasn't tested any other charge. The valence-band top is the perfect cell's highest level, moved by r²SCAN's step from its k-point to the true top, and the gap of 3.6 eV is HSE06's by our DFT code. These values leave out spin–orbit coupling, which hardly changes the ground state's gap.", "As the Fermi level rises through the gap, the defect's charge goes from +1 to −3. (+1/−3) lies 1.40 eV above the valence-band top and 2.19 eV below the conduction-band bottom. It takes more than one electron at once (negative U), and there the charge 0 lies 0.48 eV higher, −1 lies 0.97 eV higher and −2 lies 0.76 eV higher.", "Counting from the valence-band top, the study from r²SCAN's energies, in the same gap, has (+1/−3) at 1.24 eV.", "At a charge of −3, its 4 nearest O (at first 2.16 to 2.61 Å away) move about 0.2 Å outwards. At a charge of +1, with two unpaired electrons and 96% of the atoms' spin on two O, one O atom nearby moves 1.3 Å towards the site, and then has 1 O at 1.22 Å, while one other O atom moves 0.9 Å towards the site.", "At a charge of +1, HSE06 leaves a force of 1.3 eV/Å, net of any in the perfect cell, on an atom, so that state might gain up to some tenths of an eV by relaxing.", "The remaining notes are on the crystal's structure and ground state.", "Without spin–orbit coupling, a wide gap in r²SCAN of an oxide of Bi is typically within about 10% of the measured edge of absorption."], "on_the_method": {"known_error": "This sort of defect wasn't checked systematically, but donors' levels deeper than 0.1 eV were 0.3 eV from measured ones on average, and anion vacancies' 0.5 eV."}}, "run_times": {"this_property": ["Our DFT code, r²SCAN single point (34 atoms, 24 k-points): 19 s on 4 vCPUs (AMD EPYC).", "Our DFT code, HSE06 single point with band energies (34 atoms, 24 k-points, bands at 3 k-points): 5.1 min on 16 vCPUs (AMD EPYC).", "Our DFT code, r²SCAN single point with band energies (34 atoms, 54 k-points, bands at 4 k-points): 12 s on 16 vCPUs (AMD EPYC).", "Our DFT code, r²SCAN DFPT Γ-point phonons, permittivity and Born charges with their ground state (34 atoms, 48 k-points, further k-points of its own for the field's response): 2.9 min on 16 vCPUs (AMD EPYC).", "Our DFT code, r²SCAN DFPT Γ-point phonons with their ground state (34 atoms, 150 k-points): 6.1 min on 16 vCPUs (AMD EPYC).", "pydefect, finite-size charge corrections, 50 runs: 2 to 12 s each on 4 vCPUs, summing to 2.7 min.", "Its runs, timed or not, include those on the perfect crystal, and the semilocal search for the defect's structures."]}}